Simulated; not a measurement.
{"formula": "LiRh", "space_group": "P-6m2", "property": "magnetic ground state among collinear orders", "method": {"name": "r²SCAN", "program": "dft", "known_error": "On metals with no moment on V to Ni or in an f shell in our tests, it told rightly whether a magnet has a net moment or is an antiferromagnet in 4 of 7, gave moments to 7 of 18 that have no magnetic order, and made weak magnets' moments several times too large. Its competing phases and elements may have used one too. Put on one zero, their energies agreed within 0.13 meV per atom in nine of ten, but about one magnetic run in fifty ended in another state."}, "notes": ["The moments are spins alone, and a site's is that within a sphere whose radius is about 0.4 of its atom's shortest bond."], "caution": "Some of these results are doubtful; see the notes after them.", "values": {"magnetic_order": "antiferromagnetic", "kind_of_order_is_decided_in_this_method": false, "net_moment_μB_per_formula_unit": 0.0, "list_of_orders": [{"order": "the ground state's order (spins opposed in all of the Rh–Rh pairs at 4.33 Å)", "energy_meV_per_magnetic_atom": -2.5}, {"order": "parallel spins", "energy_meV_per_magnetic_atom": 0}, {"order": "no moments", "energy_meV_per_magnetic_atom": 3.0}]}, "structure": {"cell": {"a": 2.646, "c": 4.328}, "sites": [["Li", "1a", 0, 0, 0], ["Rh", "1d", "1/3", "2/3", 0.5]], "relaxed_in": "r²SCAN", "starting_structure": "a calculated one from the Materials Project"}, "ground_state": {"method": "r²SCAN", "program": "dft", "energy_above_hull_meV_per_atom": 0}, "notes_on_the_results": {"notes": ["By their coarse meshes of k-points, the list's energies can be several meV off.", "The magnetic order is undecided, since the lowest states are too close to rank with confidence. The values are for one of them. Spins are parallel out to 2.65 Å, and opposed in all of the Rh–Rh pairs at 4.33 Å and in none at 4.58 Å. The spins form alternating (001) layers, 4.3 Å apart. DFT often gives a metal weak moments that the real one lacks, so this one's may not be real.", "This is the lowest state found from five collinear starts. The list's distances and energies, per Rh, are from rougher runs with fewer k-points, on the structure relaxed from parallel spins. With the two compared states relaxed and with the full k-points, this state lies 2.7 meV per Rh below parallel spins.", "The ground state leaves out spin–orbit coupling, which is strong on Rh, and can change or remove the moments, and with them the order and any gap."]}}